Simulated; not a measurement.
{"formula": "Nb2Fe", "space_group": "I4/mcm", "property": "magnetic ground state among collinear orders", "method": {"name": "r²SCAN", "program": "dft", "known_error": "On metals of V to Ni other than oxides and halides in our tests, it told rightly whether a magnet has a net moment or is an antiferromagnet in 82 of 96, made strong magnets' net moments 14% too large on average, and gave moments to 13 of 22 that have no magnetic order. Its competing phases and elements may have used any of our builds. Put on one zero, their energies agreed within 0.13 meV per atom in nine of ten, but about one magnetic run in fifty ended in another state."}, "notes": ["The moments are spins alone, and a site's is that within a sphere whose radius is about 0.4 of its atom's shortest bond.", "r²SCAN puts the magnetic metals Cr, Fe and Co too low in energy beside many of their compounds, so one that has been made can seem unstable, most of all where that element is among its competing phases.", "Plain r²SCAN's moments in the antiferromagnetic metals that we tested were about right where the measured ones are large, but 1 to 2 μB too high where those are about 2 μB or less. Plain r²SCAN also gives moments, small or large, to many metals that have no magnetic order."], "caution": "Some of these results are doubtful; see the notes after them.", "structure": {"cell": {"a": 6.201, "c": 4.967}, "sites": [["Nb", "8h", 0.1596, 0.6596, 0], ["Fe", "4a", 0, 0, 0.25]], "relaxed_in": "r²SCAN", "starting_structure": "a calculated one from the Alexandria database"}, "values": {"magnetic_order": "antiferromagnetic", "kind_of_order_is_decided_in_this_method": true, "net_moment_μB_per_formula_unit": 0.0, "site_moments_μB": {"Fe": [1.96, -1.96]}, "list_of_orders": [{"order": "the ground state's order (spins opposed in none of the Fe–Fe pairs at 2.50 Å and all at 4.37 Å)", "energy_meV_per_magnetic_atom": -74}, {"order": "spins opposed in none of the Fe–Fe pairs at 2.50 Å and 3/4 at 4.37 Å", "energy_meV_per_magnetic_atom": -49}, {"order": "spins opposed in none of the Fe–Fe pairs at 2.50 Å and half at 4.37 Å", "energy_meV_per_magnetic_atom": -24}, {"order": "parallel spins", "energy_meV_per_magnetic_atom": 0}, {"order": "spins opposed in all of the Fe–Fe pairs at 2.50 Å and all at 4.37 Å (1.4 μB on Fe)", "energy_meV_per_magnetic_atom": 139}]}, "ground_state": {"method": "r²SCAN", "program": "dft", "energy_above_hull_meV_per_atom": 77}, "notes_on_the_results": {"notes": ["By their coarse meshes of k-points, the list's energies can be several meV off.", "Spins are parallel out to 2.48 Å, and opposed in all of the Fe–Fe pairs at 4.39 Å and in none at 4.97 Å. The spins form alternating (100) layers, 3.1 Å apart.", "This is the lowest state found from 16 collinear starts. The list's distances and energies, per Fe, are from rougher runs with fewer k-points, on the structure relaxed from parallel spins. With the two compared states relaxed and with the full k-points, this state lies 79 meV per Fe below parallel spins. The list leaves out further states, from +68 up."]}}